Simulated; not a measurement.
{"formula": "CaY2F8", "space_group": "Fmm2", "property": "Seebeck coefficient against doping and temperature", "of": {"carriers": "electrons"}, "method": {"name": "Boltzmann equation at a constant relaxation time, on HSE06's bands with spin–orbit coupling, as our own script fitted them to its levels and r²SCAN's", "program": "The DFT code and BoltzTraP2 26.3.1", "known_error": "In our only tests with gaps over 1 eV in r²SCAN, on three oxides and TiCoSb, whose gaps reach 2.2 eV, it fell short of all 14 measured coefficients, typically by a third."}, "notes": ["BoltzTraP2 interpolated the bands from 102 k-points that symmetry leaves distinct, and misses further points near the edges by about 1 meV.", "Each mass is that of one parabolic band with as many electrons and the same conductivity or Seebeck coefficient.", "The values without an axis are for grains of all orientations side by side.", "While one sign of carrier conducts, the coefficient depends on how the relaxation time changes with energy, and not on its length. The second set of values has scattering in proportion to the density of states, which in doped crystals missed measurements by more, nearly always falling short, and sometimes had the wrong sign.", "The highest power factor is sought among the dopings of 10¹⁷ to 10²¹ per cm³ that give the coefficient the carriers' own sign, and leave the Fermi level within 0.5 eV of the gap.", "Doping only moves the Fermi level in the static crystal's bands, which is crude at 10²¹ per cm³. Phonon drag and polarons are left out, and whether the crystal can be so doped or so heated isn't calculated.", "The remaining notes are on the crystal's structure and ground state.", "The gap of a halide in r²SCAN is typically 25 to 35% too narrow, by our tests."], "caution": "Some of these results are doubtful; see the notes after them.", "values": {"net_doping_per_cm3": [1e+18, 1e+19, 1e+20, 1e+21], "seebeck_coefficient_microvolt_per_K": {"300 K": [-430, -238, -82, null], "600 K": [-521, -324, -144, null], "900 K": [-574, -377, -190, -58]}, "seebeck_coefficient_with_scattering_by_density_of_states_microvolt_per_K": {"300 K": [-380, -193, -55, null], "600 K": [-472, -277, -105, null], "900 K": [-524, -327, -144, 3]}, "seebeck_coefficient_by_axis_microvolt_per_K": {"a": {"300 K": [-430, -237, -82, null], "600 K": [-520, -324, -145, null], "900 K": [-574, -376, -189, -44]}, "b": {"300 K": [-430, -238, -82, null], "600 K": [-520, -324, -144, null], "900 K": [-573, -376, -188, -49]}, "c": {"300 K": [-430, -238, -82, null], "600 K": [-521, -324, -145, null], "900 K": [-576, -379, -192, -78]}}, "conductivity_over_relaxation_time_1e18_per_ohm_m_s": {"300 K": [0.045, 0.45, 4.4, null], "600 K": [0.044, 0.44, 4.3, null], "900 K": [0.042, 0.42, 4.1, 29]}, "conductivity_over_relaxation_time_by_axis_1e18_per_ohm_m_s": {"a": {"300 K": [0.047, 0.46, 4.5, null], "600 K": [0.045, 0.45, 4.4, null], "900 K": [0.043, 0.43, 4.2, 29]}, "b": {"300 K": [0.043, 0.42, 4.1, null], "600 K": [0.041, 0.41, 4.0, null], "900 K": [0.04, 0.4, 3.9, 26]}, "c": {"300 K": [0.047, 0.47, 4.5, null], "600 K": [0.046, 0.45, 4.4, null], "900 K": [0.044, 0.44, 4.3, 33]}}, "fermi_level_above_the_conduction_band_bottom_eV": {"300 K": [-0.06, 0.0, 0.12, null], "600 K": [-0.18, -0.06, 0.1, null], "900 K": [-0.33, -0.14, 0.07, 0.46]}, "conductivity_mass_in_electron_masses": {"300 K": [0.62, 0.62, 0.64, null], "600 K": [0.64, 0.64, 0.66, null], "900 K": [0.66, 0.67, 0.68, 0.96]}, "seebeck_mass_in_electron_masses": {"300 K": [0.61, 0.61, 0.62, null], "600 K": [0.62, 0.62, 0.62, null], "900 K": [0.62, 0.63, 0.63, 0.66]}, "highest_power_factor_over_relaxation_time_1e10_W_per_m_K2_s": {"300 K": 3.3, "600 K": 9.0, "900 K": 16}, "doping_at_that_power_factor_per_cm3": {"300 K": 4e+19, "600 K": 1e+20, "900 K": 2e+20}, "seebeck_coefficient_at_that_power_factor_microvolt_per_K": {"300 K": -130, "600 K": -132, "900 K": -138}, "gap_of_these_bands_eV": 9.5}, "structure": {"cell": {"a": 7.135, "b": 10.721, "c": 8.369}, "sites": [["Ca", "4a", 0, 0, 0], ["Y", "8c", 0, 0.1791, 0.4068], ["F", "4a", 0, 0, 0.2593], ["F", "4a", 0, 0, 0.5527], ["F", "8c", 0, 0.2281, 0.1462], ["F", "16e", 0.1922, 0.1404, 0.8957]], "relaxed_in": "r²SCAN", "starting_structure": "a calculated one from the Alexandria database"}, "ground_state": {"method": "r²SCAN", "program": "dft", "energy_above_hull_meV_per_atom": 52, "magnetic_order": "none"}, "notes_on_the_results": {"notes": ["The bands are r²SCAN's, corrected by a fit to HSE06's own levels at 49 k-points. Near the edges the fit misses a point that is left out of it by about 2 meV, on average.", "The bands have a gap of 9.50 eV, against a gap of 8.11 eV in r²SCAN with spin–orbit coupling.", "Within 0.3 eV of their bottom, the conduction bands have minima at Γ (one valley).", "A null Seebeck coefficient at one doping is where the Fermi level would lie over 0.5 eV beyond the gap, which wasn't calculated."]}, "run_times": {"this_property": ["r²SCAN+SOC single point with band energies, 5 runs (11 atoms, 75 k-points): from 9 s (bands at 8 k-points) to 33 s (bands at 65 k-points) on 16 vCPUs, summing to 77 s.", "Gaussian-process model of a hybrid's correction to the bands, 3 runs: 1 to 2 s each on 4 vCPUs (AMD EPYC), summing to 4 s.", "HSE06+SOC single point with band energies, 2 runs (11 atoms, 3×3×3 k-mesh, light settings): 56 s (bands at 23 k-points) and 2.6 min (bands at 18 k-points) on 16 vCPUs.", "BoltzTraP2, band interpolation and Boltzmann transport (11 atoms, 30 bands, 102 irreducible k-points): 9 s on 4 vCPUs (AMD EPYC).", "BoltzTraP2, band interpolation and search for valleys (11 atoms, 30 bands, 102 irreducible k-points): 2 s on 4 vCPUs (AMD EPYC).", "Together these used 79 vCPU-minutes."]}}